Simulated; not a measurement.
{"property": "binding energies and charge levels of a defect pair", "host": "wurtzite GaN", "formula": "GaN", "space_group": "P6_3mc", "defect": "B on a site of Ga next to a vacancy of Ga", "symbol": "B_Ga–v_Ga", "method": "The defects' values and the gaps are calculated by DFT, and not measured. The main ones are the hybrid HSE06's, with r²SCAN's beside them where those were obtained. The program is the DFT code (and for some runs version 0.2.0), a plane-wave PAW code, at 420 eV, with one mean-value k-point in each supercell. In every functional the cell is held at r²SCAN's lattice, and the host's sites and the distances between them are r²SCAN's. At each charge r²SCAN relaxed many starts in the small cell (sites, bonds made or broken, spins and random moves), and the best of those in the main cell. HSE06 then relaxed the best few at the charges that might be stable, with further starts where a carrier might settle on one atom. Charged cells have Kumagai and Oba's correction (Phys. Rev. B 89, 195205), by our own code, with the static permittivity. Band edges are the perfect crystal's in the same functional, a hybrid's from a coarse mesh plus r²SCAN's change to a fine one, and they aren't shifted to the measured gap. As a check of the size, r²SCAN's lowest structures were relaxed again in the large cell. There is no spin–orbit coupling, dispersion term or vibrational energy. Each run's spin is collinear and fixed. Open shells with no net spin were tried only on dangling bonds in a covalent crystal, or where some moments had turned over by themselves. Holes on separate anions were mostly tried only with parallel spins, so their net spin is undecided.", "known_error": "Against 60 measured levels of pairs, most of them in Si and none a deep one in an oxide, this method's HSE06 missed by 0.09 eV on average and by at most 0.42, so close levels or spins may be in the wrong order, and 14 of the 60 came out metastable or at or beyond a band's edge. Against 18 measured binding energies HSE06 missed by 0.21 eV on average and by at most 0.74, nearly always binding too strongly. Other functionals' values weren't checked against measurements. Levels in wide-gap oxides and nitrides are probably less sure, since they move with the share of exact exchange. The large cell moved about 95% of r²SCAN's levels and bindings by 0.09 eV or less, though it tends to move a layered host's further. Searching 61 defects again, with three times the random moves, found a lower state in HSE06 for 5 of them, by 0.2 to 0.5 eV, and at 7 of 183 stable charges.", "definitions": "The two parts are nearest neighbours of their kinds of site, and an interstitial lies beside its partner or on an atom beside it. A binding energy is the separate parts' energy less the pair's, so it's positive where they attract. At a fixed charge the parts share it in the cheapest way that their counted states allow, which may leave a hole (h⁺) or an electron (e⁻) to the crystal. At a given Fermi level each has its own stable charge, and electrons come and go at that level. A neutral defect is the lowest of its neutral state and its charged ones with their carriers given to the crystal, at the band's edge or self-trapped. Each charge has the lowest sites, shape and spin that were found for it, so a level may join states on unlike sites. Levels are thermodynamic. Stable charges, structures and unlabelled values are HSE06's. A level at or just beyond an edge is of a localised state, and may lie inside the real gap, above all where HSE06's is too narrow. Another functional's values are for the same charges, from its own valence band, and may lie outside its own gap. They're left out where no such state was obtained in it, or its lowest isn't counted. A state isn't counted if a carrier has over 30% of its weight spread on the far half of the atoms, so shallow, hydrogen-like levels are missing, and such a donor or acceptor shows as charged across the gap. Nor is one in which the host breaks down at an extreme charge, by joining its anions with more holes than the parts bring or by further atoms leaving their sites, though most that have a milder charge's shape do count, as do most pairs with v_O at +2. Such states weren't searched in full. A state's energy is its cell's less the perfect cell's, with its electrons exchanged at the valence band's top and no reservoir for its atoms. Its nearest atoms are in Å from its middle. An atom's moment is the spin in its share of the cell, which can be a neighbour's dangling bond's. A small v is a vacancy.", "notes_with_values_in_HSE06_unless_they_name_another_method": ["Some of these results are doubtful; see the notes after them."], "band_gap_eV": {"HSE06": 3.2, "r2SCAN": 2.35}, "binding_energies": {"at_fixed_charge": [{"reaction": "B_Ga(+1) + v_Ga(+1) → B_Ga–v_Ga(+2)", "binding_eV": {"HSE06": 0.71, "r2SCAN": 0.41, "r2SCAN_in_the_large_cell": 0.43}}, {"reaction": "B_Ga(0) + v_Ga(+1) → B_Ga–v_Ga(+1)", "binding_eV": {"HSE06": 0.49, "r2SCAN": 0.46, "r2SCAN_in_the_large_cell": 0.44}}, {"reaction": "B_Ga(0) + v_Ga(0) → B_Ga–v_Ga(0)", "binding_eV": {"HSE06": 0.46, "r2SCAN": 0.4, "r2SCAN_in_the_large_cell": 0.39}}, {"reaction": "B_Ga(0) + v_Ga(-1) → B_Ga–v_Ga(-1)", "binding_eV": {"HSE06": 0.49, "r2SCAN": 0.42, "r2SCAN_in_the_large_cell": 0.39}}, {"reaction": "B_Ga(0) + v_Ga(-2) → B_Ga–v_Ga(-2)", "binding_eV": {"HSE06": 0.48, "r2SCAN": 0.43, "r2SCAN_in_the_large_cell": 0.38}}, {"reaction": "B_Ga(0) + v_Ga(-3) → B_Ga–v_Ga(-3)", "binding_eV": {"HSE06": 0.4, "r2SCAN": 0.39, "r2SCAN_in_the_large_cell": 0.36}}], "by_fermi_level_in_HSE06": [{"fermi_level": "the valence band's top", "reaction": "B_Ga(+1) + v_Ga(+1) → B_Ga–v_Ga(+2)", "doubt": "Undecided, since in HSE06 it would move by +1.1 eV with the rearranged states that aren't counted.", "binding_eV": {"HSE06": 0.71}}, {"fermi_level": "mid-gap", "reaction": "B_Ga(0) + v_Ga(-1) → B_Ga–v_Ga(-1)", "binding_eV": {"HSE06": 0.49}}, {"fermi_level": "the conduction band's bottom", "reaction": "B_Ga(0) + v_Ga(-3) → B_Ga–v_Ga(-3)", "binding_eV": {"HSE06": 0.4}}], "between_neutral_defects_in_HSE06": {"binding_eV": {"HSE06": 0.46}, "with_their_carriers_in_the_crystal": []}, "further_apart_in_r2SCAN": {"charge": -3, "about": "Some pairings beyond nearest neighbours, on the nearest pair's kinds of site, each relaxed once at its spin, with no search. A negative energy means that it's bound more strongly.", "pairings": [{"sites_apart_Å": 4.5, "energy_above_the_nearest_pair_eV": {"r2SCAN": 0.33}}, {"sites_apart_Å": 4.5, "energy_above_the_nearest_pair_eV": {"r2SCAN": 0.36}}, {"sites_apart_Å": 4.5, "energy_above_the_nearest_pair_eV": {"r2SCAN": 0.4}}, {"sites_apart_Å": 4.5, "energy_above_the_nearest_pair_eV": {"r2SCAN": 0.41}}]}}, "stable_charges_in_HSE06": [2, 1, 0, -1, -2, -3], "charge_transition_levels": [{"transition": "(+2/+1)", "above_valence_band_eV": {"HSE06": 0.27, "r2SCAN": -0.47, "r2SCAN_in_the_large_cell": -0.46}, "below_conduction_band_in_HSE06_eV": 2.93}, {"transition": "(+1/0)", "above_valence_band_eV": {"HSE06": 0.75, "r2SCAN": 0.1, "r2SCAN_in_the_large_cell": 0.08}, "below_conduction_band_in_HSE06_eV": 2.45}, {"transition": "(0/-1)", "above_valence_band_eV": {"HSE06": 1.39, "r2SCAN": 0.97, "r2SCAN_in_the_large_cell": 1.0}, "below_conduction_band_in_HSE06_eV": 1.81}, {"transition": "(-1/-2)", "above_valence_band_eV": {"HSE06": 1.84, "r2SCAN": 1.35, "r2SCAN_in_the_large_cell": 1.36}, "below_conduction_band_in_HSE06_eV": 1.35}, {"transition": "(-2/-3)", "above_valence_band_eV": {"HSE06": 2.3, "r2SCAN": 1.78, "r2SCAN_in_the_large_cell": 1.77}, "below_conduction_band_in_HSE06_eV": 0.9}], "parts_alone": {"B_Ga": {"stable_charges_in_HSE06": [1, 0], "charge_transition_levels": [{"transition": "(+1/0)", "above_valence_band_eV": {"HSE06": 0.04, "r2SCAN": -0.42, "r2SCAN_in_the_large_cell": -0.44}, "below_conduction_band_in_HSE06_eV": 3.15}]}, "v_Ga": {"stable_charges_in_HSE06": [1, 0, -1, -2, -3], "charge_transition_levels": [{"transition": "(+1/0)", "above_valence_band_eV": {"HSE06": 0.72, "r2SCAN": 0.04, "r2SCAN_in_the_large_cell": 0.04}, "below_conduction_band_in_HSE06_eV": 2.48}, {"transition": "(0/-1)", "above_valence_band_eV": {"HSE06": 1.42, "r2SCAN": 0.98, "r2SCAN_in_the_large_cell": 1.0}, "below_conduction_band_in_HSE06_eV": 1.78}, {"transition": "(-1/-2)", "above_valence_band_eV": {"HSE06": 1.83, "r2SCAN": 1.36, "r2SCAN_in_the_large_cell": 1.35}, "below_conduction_band_in_HSE06_eV": 1.37}, {"transition": "(-2/-3)", "above_valence_band_eV": {"HSE06": 2.22, "r2SCAN": 1.74, "r2SCAN_in_the_large_cell": 1.74}, "below_conduction_band_in_HSE06_eV": 0.98}]}}, "states": [{"method": "HSE06", "charge": 3, "stable_for_fermi_levels_eV": null, "net_spin_μB": 0, "structure": "One B lies on a 4-fold site of Ga, with 4 N at 1.55 to 1.60 Å. A 4-fold site of Ga is empty, 3.19 Å from the B. Of the host's other atoms, these have drawn together: N–N from 3.18 to 1.56 Å. Of the host's other atoms, these have drawn apart: Ga–N from 1.95 to 2.97 Å.", "energy_eV": {"HSE06": 7420.19}, "of_which_Kumagai_Oba_correction_eV": 0.437}, {"method": "HSE06", "charge": 2, "stable_for_fermi_levels_eV": [0.0, 0.27], "net_spin_μB": 1, "structure": "One B lies on a 4-fold site of Ga, with 4 N at 1.55 to 1.60 Å. A 4-fold site of Ga is empty, 3.19 Å from the B. Of the host's other atoms, these have drawn together: N–N from 3.18 to 1.56 Å. Of the host's other atoms, these have drawn apart: Ga–N from 1.95 to 2.98 Å. Its largest moments, in μB, are 0.87 on N, -0.86 on N and 0.86 on N. With opposed moments it may be a broken-symmetry stand-in, in which case the true spin state and the gaps to other spins may differ.", "energy_eV": {"HSE06": 7417.832}, "of_which_Kumagai_Oba_correction_eV": 0.14, "nearest_atoms": ["B 1.59 0.07 0.05", "N 0.86 -1.06 -0.73", "N 1.60 1.53 -0.57", "N 1.60 -0.01 1.64", "N 2.42 -1.06 -0.73", "N -1.60 1.99 -0.75", "N -1.60 -0.06 2.14", "N -3.40 -1.09 -0.76"], "next_state_found": {"method": "HSE06", "higher_by_eV": {"HSE06": 0.04}, "net_spin_μB": 3, "structure": "One B lies on a 4-fold site of Ga, with 4 N at 1.55 to 1.60 Å. A 4-fold site of Ga is empty, 3.19 Å from the B. Of the host's other atoms, these have drawn together: N–N from 3.18 to 1.56 Å. Of the host's other atoms, these have drawn apart: Ga–N from 1.95 to 2.97 Å. Its largest moments, in μB, are 0.88 on N, 0.88 on N and 0.87 on N."}}, {"method": "HSE06", "charge": 1, "stable_for_fermi_levels_eV": [0.27, 0.75], "net_spin_μB": 0, "structure": "One B lies on a 4-fold site of Ga, with 4 N at 1.60 to 1.67 Å. A 4-fold site of Ga is empty, 3.27 Å from the B. Its largest moments, in μB, are 0.87 on N, 0.86 on N, -0.85 on N and -0.85 on N. With opposed moments it may be a broken-symmetry stand-in, in which case the true spin state and the gaps to other spins may differ.", "energy_eV": {"HSE06": 7418.098}, "of_which_Kumagai_Oba_correction_eV": -0.072, "nearest_atoms": ["B 1.64 0.00 0.00", "N 0.47 -0.90 -0.62", "N 2.95 -0.79 -0.56", "N 1.57 1.55 -0.55", "N 1.57 0.00 1.67", "N -1.64 2.05 -0.71", "N -1.64 0.00 2.18", "N -3.44 -1.04 -0.72"], "next_state_found": {"method": "HSE06", "higher_by_eV": {"HSE06": 0.02}, "net_spin_μB": 2, "structure": "One B lies on a 4-fold site of Ga, with 4 N at 1.60 to 1.66 Å. A 4-fold site of Ga is empty, 3.27 Å from the B. Its largest moments, in μB, are 0.88 on N, 0.87 on N, 0.87 on N and -0.84 on N. With opposed moments it may be a broken-symmetry stand-in, in which case the true spin state and the gaps to other spins may differ."}}, {"method": "HSE06", "charge": 0, "stable_for_fermi_levels_eV": [0.75, 1.39], "net_spin_μB": 3, "structure": "One B lies on a 4-fold site of Ga, with 4 N at 1.60 to 1.66 Å. A 4-fold site of Ga is empty, 3.27 Å from the B. Its largest moments, in μB, are 0.83 on N, 0.81 on N, 0.81 on N and 0.23 on N.", "energy_eV": {"HSE06": 7418.849}, "of_which_Kumagai_Oba_correction_eV": 0, "nearest_atoms": ["B -0.81 -1.42 0.01", "N -1.01 0.04 -0.62", "N -2.16 -2.17 -0.56", "N 0.56 -2.14 -0.56", "N -0.79 -1.36 1.66", "N 0.83 1.42 1.99", "N 2.58 0.40 -0.71", "N 0.82 3.50 -0.72"], "next_state_found": {"method": "HSE06", "higher_by_eV": {"HSE06": 0.09}, "net_spin_μB": 1, "structure": "One B lies on a 4-fold site of Ga, with 4 N at 1.60 to 1.66 Å. A 4-fold site of Ga is empty, 3.28 Å from the B. Its largest moments, in μB, are -0.86 on N, 0.75 on N, 0.53 on N and 0.51 on N. With opposed moments it may be a broken-symmetry stand-in, in which case the true spin state and the gaps to other spins may differ."}}, {"method": "HSE06", "charge": -1, "stable_for_fermi_levels_eV": [1.39, 1.84], "net_spin_μB": 2, "structure": "One B lies on a 4-fold site of Ga, with 4 N at 1.59 to 1.66 Å. A 4-fold site of Ga is empty, 3.27 Å from the B. Its largest moments, in μB, are 0.84 on N and 0.84 on N.", "energy_eV": {"HSE06": 7420.24}, "of_which_Kumagai_Oba_correction_eV": 0.38, "nearest_atoms": ["B -0.82 -1.42 0.01", "N -1.01 0.04 -0.62", "N -2.16 -2.17 -0.56", "N -0.79 -1.37 1.66", "N 0.56 -2.14 -0.56", "N 0.83 1.40 2.05", "N 0.82 3.38 -0.70", "N 2.60 0.39 -0.73"], "next_state_found": {"method": "HSE06", "higher_by_eV": {"HSE06": 0.1}, "net_spin_μB": 2, "structure": "One B lies 0.50 Å from a 4-fold site of Ga, with 3 N at 1.43 to 1.58 Å. A 4-fold site of Ga is empty, 3.39 Å from the B. Its largest moments, in μB, are 0.85 on N and 0.85 on N."}}, {"method": "HSE06", "charge": -2, "stable_for_fermi_levels_eV": [1.84, 2.3], "net_spin_μB": 1, "structure": "One B lies on a 4-fold site of Ga, with 4 N at 1.60 to 1.66 Å. A 4-fold site of Ga is empty, 3.26 Å from the B. Its largest moments, in μB, are 0.84 on N.", "energy_eV": {"HSE06": 7422.082}, "of_which_Kumagai_Oba_correction_eV": 1.084, "nearest_atoms": ["B -0.81 -1.42 0.00", "N -1.01 0.04 -0.62", "N 0.55 -2.14 -0.55", "N -2.17 -2.17 -0.56", "N -0.79 -1.37 1.66", "N 2.52 0.43 -0.70", "N 0.80 1.41 2.12", "N 0.80 3.43 -0.70"], "next_state_found": {"method": "HSE06", "higher_by_eV": {"HSE06": 0.07}, "net_spin_μB": 1, "structure": "One B lies on a 4-fold site of Ga, with 4 N at 1.51 to 1.71 Å. A 4-fold site of Ga is empty, 3.21 Å from the B. Its largest moments, in μB, are 0.85 on N."}}, {"method": "HSE06", "charge": -3, "stable_for_fermi_levels_eV": [2.3, 3.2], "net_spin_μB": 0, "structure": "One B lies on a 4-fold site of Ga, with 4 N at 1.51 to 1.72 Å. A 4-fold site of Ga is empty, 3.20 Å from the B.", "energy_eV": {"HSE06": 7424.379}, "of_which_Kumagai_Oba_correction_eV": 2.133, "nearest_atoms": ["B -0.83 -1.37 -0.02", "N -0.95 0.03 -0.58", "N -2.18 -2.26 -0.53", "N 0.57 -2.19 -0.54", "N -0.79 -1.40 1.70", "N 2.57 0.39 -0.68", "N 0.83 3.40 -0.68", "N 0.83 1.38 2.19"], "next_state_found": {"method": "HSE06", "higher_by_eV": {"HSE06": 0.11}, "net_spin_μB": 0, "structure": "One B lies on a 4-fold site of Ga, with 4 N at 1.51 to 1.72 Å. A 4-fold site of Ga is empty, 3.20 Å from the B."}}], "search": {"charges_tried": [-5, -4, -3, -2, -1, 0, 1, 2, 3], "r2SCAN_relaxations_in_the_small_cell": 637, "r2SCAN_relaxations_in_the_main_cell": 55, "HSE06_relaxations": 40}, "host_crystal": {"lattice": "relaxed in r²SCAN", "primitive_cell_Å": ["3.1830 0.0000 0.0000", "-1.5915 2.7566 0.0000", "0.0000 0.0000 5.1833"], "atoms_Å": ["Ga 0.0000 1.8377 0.0001", "Ga 1.5915 0.9189 2.5917", "N 0.0000 1.8377 1.9530", "N 1.5915 0.9189 4.5447"], "static_permittivity_in_r2SCAN_xx_yy_zz": [9.6, 9.6, 10.6], "supercells": {"small": {"atoms": 72, "nearest_image_Å": 9.9}, "main": {"atoms": 156, "nearest_image_Å": 12.6, "matrix": [[3, -1, 1], [-2, -3, 2], [1, -2, -2]], "k_point": [0.23, 0.27, 0.25]}, "large": {"atoms": 312, "nearest_image_Å": 16.4}}}, "notes_on_the_results": {"notes_with_values_in_HSE06_unless_they_name_another_method": ["B_Ga–v_Ga(+2) is metastable: in r²SCAN the same atoms are 1.08 eV lower as another defect, which isn't counted and wasn't itself searched. There: One N lies 0.50 Å from a 4-fold site of Ga, with 2 N at 1.46 to 1.48 Å. One B lies 0.52 Å from a 4-fold site of Ga, with 3 N at 1.52 Å. A 4-fold site of N is empty, 1.97 Å from the N and 2.46 Å from the B. Those two atoms are 3.80 Å apart. Its largest moments, in μB, are 0.65 on N and 0.11 on N.", "B_Ga–v_Ga(+2) has another spin within 0.1 eV, so its spin is undecided.", "B_Ga–v_Ga(+2) has more bonds between the host's anions than at -3, so its further holes may be held by the rearranged host as much as by the defect.", "B_Ga–v_Ga(+1) has another spin within 0.1 eV, so its spin is undecided.", "B_Ga–v_Ga(0) has another spin within 0.1 eV, so its spin is undecided.", "In r²SCAN, at some Fermi levels, the atoms of B_Ga–v_Ga are lower as another defect of charge +3, which isn't counted. There: One B lies 0.51 Å from a 4-fold site of Ga, with 3 N at 1.52 to 1.53 Å. One N lies on a 4-fold site of Ga, with 3 N at 1.55 to 1.59 Å. A 4-fold site of N is empty, 2.46 Å from the B and 2.08 Å from the N. Those two atoms are 3.76 Å apart.", "B_Ga–v_Ga(+2) has a state in which atoms of the host have joined or left their sites to take the further holes, which isn't counted. It would lie under the less positive charges for a Fermi level below 0.53 eV. The state that is given lies 0.26 eV above it.", "B_Ga–v_Ga(+3) has a state in which atoms of the host have joined or left their sites to take the further holes, which isn't counted. It would lie under the less positive charges for a Fermi level below 0.87 eV.", "v_Ga(+1) has another spin within 0.1 eV, so its spin is undecided.", "v_Ga(0) has another spin within 0.1 eV, so its spin is undecided.", "v_Ga(+2) has a state in which atoms of the host have joined or left their sites to take the further holes, which isn't counted. It would lie under the less positive charges for a Fermi level below 0.34 eV.", "v_Ga(+3) has a state in which atoms of the host have joined or left their sites to take the further holes, which isn't counted. It would lie under the less positive charges for a Fermi level below 0.28 eV."]}, "run_times": ["search of many r²SCAN relaxations, four at a time, in the small cell, 13 runs (71 to 72 atoms): 734 to 2,398 s each on 16 vCPUs (AMD EPYC).", "r²SCAN relaxation, in the main cell, 60 runs: 49 to 442 s each on 8 vCPUs (AMD EPYC).", "HSE06 band edges, in the primitive cell (4 atoms): 11 s on 32 vCPUs (AMD EPYC).", "r²SCAN band edges, in the primitive cell, 2 runs (4 atoms): 6 to 9 s each on 32 vCPUs (AMD EPYC).", "HSE06 relaxation, in the main cell, 41 runs: 6 to 25 s each on one H100.", "r²SCAN relaxation, in the large cell: 58 s on 32 vCPUs (AMD EPYC).", "r²SCAN relaxation, in the large cell, 6 runs: 6 to 10 s each on one H100."]}